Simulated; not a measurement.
{"formula": "BaEu(OH)2Cl2", "space_group": "P3m1", "property": "Mössbauer parameters", "of": {"nucleus": "151Eu"}, "method": {"name": "r²SCAN", "program": "dft", "known_error": "In our tests its isomer shifts missed 26 measured ones by 1.3 mm/s on average, of a range of 14."}, "notes": ["The parameters are for atoms at rest. Velocities are for the γ ray of 21.54 keV. The coupling is eQVzz, for the ground level's tabulated quadrupole moment Q of +903 mb (Stone, IAEA, INDC(NDS)-0833, 2021).", "The isomer shift is against EuF₃, from the density at the nucleus by a straight line that is fitted to the measured shifts of 26 sites. It spreads the shifts of Eu(II) about half as widely again as they are measured. For Eu(III) it has held only in oxides and a fluoride. Beside Cl and Br, r²SCAN left that ion partly divalent, and its shift 4 mm/s too low. We haven't compared this nucleus's calculated couplings with measured ones.", "Spin–orbit coupling is left out, which can move the gradients at and beside Eu. In our tests it moved some heavy elements' by next to nothing, and Bi's in Bi₂Se₃ by over half.", "The gradients are those of the magnetic state, whose order, uneven filling of the orbitals or slight distortion can give a site a gradient or an asymmetry that the structure's symmetry forbids.", "The line was fitted to shifts from −13.6 to +0.8 mm/s, so one outside that range may be further off.", "The remaining notes are on the crystal's structure and ground state.", "r²SCAN can make the volume of a compound of divalent Eu 5% too small.", "Going by its formulas, the lowest mixture of competing phases holds more trivalent Eu than the crystal does. r²SCAN binds that ion too weakly, and so puts the crystal too low against that mixture, by up to about 40 meV per atom.", "r²SCAN puts europium's filled 4f states too high, so the real gap may be much wider than r²SCAN's.", "r²SCAN can choose the wrong magnetic order, or give one to a crystal that really has none."], "caution": "The crystal's structure or ground state is in some doubt; see the notes after the results.", "values": {"sites": {"Eu": {"isomer_shift_mm_per_s": -14.0, "quadrupole_coupling_mm_per_s": 18.39, "Vzz_1e21_V_per_m2": 14.6, "asymmetry": 0, "Vzz_axis": "along c"}}}, "structure": {"cell": {"a": 4.28, "c": 10.07}, "sites": [["Ba", "1a", 0, 0, 0], ["Eu", "1b", "1/3", "2/3", 0.4994], ["O", "1c", "2/3", "1/3", 0.0762], ["O", "1c", "2/3", "1/3", 0.5573], ["H", "1c", "2/3", "1/3", 0.1722], ["H", "1c", "2/3", "1/3", 0.6532], ["Cl", "1a", 0, 0, 0.3207], ["Cl", "1b", "1/3", "2/3", 0.798]], "relaxed_in": "r²SCAN", "starting_structure": "a calculated one from the Open Quantum Materials Database"}, "ground_state": {"method": "r²SCAN", "program": "dft", "energy_above_hull_meV_per_atom": 38, "magnetic_order": "ferromagnetic", "kind_of_order_is_decided_in_this_method": false}, "notes_on_the_results": {"notes": ["No hyperfine field is given, since in our tests at Eu and Gd its contact part was 3 to 8 times the whole measured field.", "The remaining notes are on the crystal's structure and ground state.", "The magnetic order is undecided, since the lowest states are too close to rank with confidence.", "The gap depends on the order: in r²SCAN and on the same k-points, another state, with opposed spins and no net moment, has a gap that is 0.07 eV wider."]}, "run_times": {"this_property": ["r²SCAN single point with electric field gradients (8 atoms, 576 k-points, spin-polarised): 87 s on 4 vCPUs (Intel Xeon)."]}}